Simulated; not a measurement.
{"material": "amorphous SiO₂/largely crystalline HfO₂ with an oxide layer of 50% Cs and 50% Nb", "family": "dipole layers between amorphous silica and largely crystalline hafnia", "design": {"dopant": "Cs", "codopant": "Nb", "share": 50}, "added_cations_1e14_per_cm2": {"Cs": 3.63, "Nb": 3.63}, "method": "Learned potentials made this structure. NEP89 quenched the two films, and PET-MAD relaxed them, and then, with every mass set to 25 u, melted the middle of the stack at 5000 K, held it at 3200 K for 4.5 ps, cooled it to 1400 K in 9 ps and then to 100 K, and relaxed it. r²SCAN at 500 eV (PAW, Γ point, dipole correction) then relaxed it for up to 12 steps, towards 0.12 eV/Å. Atoms tagged 0 stayed where the potentials put them, and those tagged 2 moved as one body. The undoped stacks' and crystalline oxides' values were calculated beforehand in the DFT code, with the same PAW files. A threshold shift is the vacuum step of a blank, which is the same stack with a layer of HfO₂, less this stack's.", "check_against_measurements": "This method missed its check: for six elements, differences between mean shifts were 0.32 V off, where 0.25 was allowed and predicting no change gives 0.44. That supports a large change's direction, and not its size. The other quantities are unchecked. No measured shift was compared for Cs. No measured shift was compared for Nb.", "limits": "There is no silicon channel, gate metal or fixed charge, and the layer was put at the interface by hand. The potentials have no explicit long-range electrostatics. PET-MAD's energies favour large dipoles more than r²SCAN's do, so it probably exaggerates differences between layers. The slab's free faces can set its gap. The melt's height is fixed by an assumed volume for each oxide, which the added thickness mostly repeats.", "note": "This is one small glass. Its step scatters from glass to glass by 0.6 to 1.2 V, depending on the layer, so only the mean of many is a prediction. A state's shares are as the DFT code divides it among the atoms, and another division would give other shares.", "zero_of_the_shifts": "The blank only adds HfO₂ to HfO₂, which should shift nothing, yet its vacuum step lies 0.26 ± 0.05 V from that of the stack with no layer, for an unknown cause. So the zero of these shifts is unsure by about that much, and those from the blank were mostly more negative than the measured ones.", "threshold_shift_of_all_cells_V": {"mean": -1.12, "standard_error": 0.103, "cells": 126, "mean_from_the_stack_with_no_layer": -0.86}, "r2SCAN": {"vacuum_step_hafnia_less_silica_eV": -0.669, "slab_gap_eV": 3.454, "highest_filled_state_shares": {"O": 0.96, "Si": 0.0, "Hf": 0.04, "Nb": 0.0, "Cs": 0.0}, "lowest_empty_state_shares": {"O": 0.36, "Si": 0.01, "Hf": 0.05, "Nb": 0.58, "Cs": 0.01}, "threshold_shift_V": -0.759, "largest_force_left_eV_per_angstrom": 0.094, "dopants": {"Cs": {"effective_coordination_number": 5.74, "oxygen_bond_angstrom": 3.055, "share_of_its_oxygens_on_Si": 0.44, "share_of_its_oxygens_on_Hf": 0.52}, "Nb": {"effective_coordination_number": 4.87, "oxygen_bond_angstrom": 1.931, "share_of_its_oxygens_on_Si": 0.15, "share_of_its_oxygens_on_Hf": 0.8}}, "Si_O_Si_bridges": 47, "oxygens_on_one_Si": 3, "O_O_bonds": 0}, "structure_from_the_learned_potentials": {"cell_angstrom": [10.5, 10.5, 30.0], "elements": "O Si Si Si O O O Si O O O Si Si O Si O Si Si Si O Si O O Si O O O Si Si O O O O O Si O O Si O O Si O O O O Si O O Si O O O O Si O Si O O O Si Si O O Si O O O O O O O O O O O O O O O Hf O O O Hf O O O Hf O O Hf O Hf O O O O Hf O O O Hf O O Hf O O Hf Hf Hf O O O Hf O Hf O O O O O Hf Hf Hf Hf O O O Hf Hf O O Hf O O O Hf Hf Hf O Hf O O O O O O Nb O O O Nb Cs Nb O O Cs O O Cs Cs Nb O O", "tags": "00111100000110111001000110100110001110100111110011010100111110001101111012212111111212121221211121122221122121122121221212122111122212221121222111111111111111111111", "positions_angstrom": [[3.377, 3.662, 5.822], [4.443, 4.417, 6.806], [7.19, 6.61, 8.947], [2.674, 0.361, 13.84], [7.875, 7.074, 12.104], [1.964, 9.256, 11.24], [4.053, 10.207, 8.271], [3.452, 9.07, 7.268], [10.32, 10.194, 5.636], [0.429, 7.787, 6.919], [9.6, 4.135, 7.134], [3.541, 9.152, 11.632], [4.753, 0.519, 9.471], [0.727, 4.237, 5.178], [4.87, 4.387, 12.589], [4.109, 1.938, 9.603], [0.881, 8.07, 11.112], [1.226, 7.245, 8.267], [0.24, 4.218, 8.252], [3.583, 5.381, 12.793], [5.361, 7.169, 6.75], [0.87, 9.965, 8.091], [9.397, 2.346, 5.145], [8.438, 8.265, 11.134], [0.713, 1.127, 10.07], [4.699, 8.564, 6.364], [8.233, 1.927, 10.747], [9.644, 3.925, 5.547], [10.428, 0.563, 8.766], [4.845, 9.122, 20.392], [9.017, 10.43, 9.233], [4.219, 6.012, 6.683], [7.773, 5.666, 7.778], [6.551, 6.678, 5.758], [1.329, 2.004, 11.317], [2.192, 3.734, 15.611], [9.989, 3.734, 9.606], [0.819, 9.331, 6.59], [4.896, 3.651, 11.169], [2.749, 7.837, 8.105], [1.814, 3.294, 6.025], [8.232, 7.684, 9.618], [1.941, 1.187, 12.625], [3.618, 9.7, 13.164], [6.248, 5.227, 12.786], [3.098, 6.216, 11.469], [6.019, 4.172, 6.413], [0.948, 5.666, 8.364], [7.8, 0.453, 10.14], [6.397, 0.579, 9.373], [9.992, 1.498, 7.512], [9.947, 8.462, 11.732], [1.41, 1.772, 5.614], [3.747, 3.59, 9.918], [2.364, 9.515, 6.14], [7.235, 5.285, 6.268], [3.286, 5.314, 10.186], [2.301, 3.126, 10.727], [0.543, 7.815, 9.588], [9.263, 3.191, 10.951], [7.343, 5.588, 11.676], [4.112, 3.984, 8.331], [5.928, 7.349, 8.278], [10.37, 1.303, 5.931], [6.742, 5.658, 10.184], [10.482, 2.739, 11.935], [1.483, 3.366, 7.623], [7.698, 9.726, 11.259], [4.512, 10.116, 10.816], [8.515, 4.438, 11.693], [1.545, 6.726, 11.775], [8.346, 4.826, 5.152], [8.738, 0.358, 17.367], [3.375, 5.342, 23.038], [10.374, 0.092, 23.035], [4.22, 2.185, 17.053], [6.873, 7.87, 22.847], [3.36, 1.07, 19.368], [1.563, 1.486, 21.142], [3.418, 7.778, 20.786], [5.179, 6.765, 21.253], [2.505, 3.673, 18.854], [8.764, 1.047, 14.574], [10.374, 3.868, 24.423], [8.493, 1.47, 21.104], [8.623, 2.575, 24.795], [6.763, 1.637, 19.028], [1.624, 1.205, 23.317], [4.963, 4.551, 16.483], [5.123, 7.827, 24.803], [3.375, 3.867, 24.42], [10.41, 6.698, 19.306], [5.126, 1.204, 23.317], [8.6, 4.025, 21.04], [1.576, 6.698, 21.213], [4.82, 3.364, 13.822], [3.373, 2.616, 22.834], [5.253, 0.227, 19.297], [5.219, 1.453, 21.18], [1.628, 5.015, 24.854], [3.374, 0.089, 23.032], [8.624, 6.46, 23.334], [1.623, 2.574, 24.788], [5.069, 3.582, 19.83], [5.88, 3.342, 17.866], [8.624, 10.271, 24.851], [10.375, 5.344, 23.042], [6.872, 8.008, 20.624], [10.373, 9.124, 24.43], [8.623, 0.159, 19.45], [1.622, 4.093, 20.994], [5.124, 2.574, 24.789], [10.367, 2.62, 22.836], [3.297, 2.743, 20.582], [5.125, 5.014, 24.853], [10.408, 8.147, 20.739], [10.365, 7.871, 22.848], [8.621, 7.828, 24.809], [10.312, 1.554, 19.276], [6.873, 2.618, 22.835], [4.741, 10.249, 17.351], [8.624, 1.208, 23.32], [6.889, 2.854, 20.718], [5.126, 6.456, 23.331], [6.876, 3.867, 24.422], [8.63, 6.706, 21.245], [1.795, 9.183, 20.655], [8.626, 9.196, 20.961], [1.004, 3.482, 17.392], [3.374, 9.123, 24.426], [6.876, 5.343, 23.039], [1.625, 10.27, 24.848], [10.381, 2.913, 20.763], [5.123, 10.27, 24.849], [1.621, 7.828, 24.801], [8.626, 5.016, 24.855], [8.688, 5.506, 19.599], [1.426, 0.246, 19.361], [6.874, 9.122, 24.429], [2.254, 9.561, 17.793], [1.624, 6.457, 23.331], [6.875, 0.09, 23.035], [3.372, 7.868, 22.846], [7.409, 4.13, 18.788], [7.277, 6.839, 19.083], [6.864, 2.513, 16.289], [6.934, 9.548, 19.173], [8.591, 1.764, 16.172], [9.85, 3.192, 16.312], [1.348, 5.476, 17.507], [3.626, 1.304, 14.793], [3.946, 3.286, 15.53], [6.265, 0.799, 13.34], [1.626, 5.486, 19.425], [10.285, 9.495, 19.151], [3.172, 6.537, 19.215], [0.16, 4.998, 13.904], [1.643, 1.497, 17.369], [3.977, 7.606, 11.462], [5.002, 7.367, 16.973], [10.375, 8.364, 16.476], [3.035, 0.364, 16.732], [10.338, 4.169, 19.083], [1.95, 10.14, 15.11]]}, "structure_after_r2SCAN": {"cell_angstrom": [10.5, 10.5, 30.0], "elements": "O Si Si Si O O O Si O O O Si Si O Si O Si Si Si O Si O O Si O O O Si Si O O O O O Si O O Si O O Si O O O O Si O O Si O O O O Si O Si O O O Si Si O O Si O O O O O O O O O O O O O O O Hf O O O Hf O O O Hf O O Hf O Hf O O O O Hf O O O Hf O O Hf O O Hf Hf Hf O O O Hf O Hf O O O O O Hf Hf Hf Hf O O O Hf Hf O O Hf O O O Hf Hf Hf O Hf O O O O O O Nb O O O Nb Cs Nb O O Cs O O Cs Cs Nb O O", "tags": "00111100000110111001000110100110001110100111110011010100111110001101111012212111111212121221211121122221122121122121221212122111122212221121222111111111111111111111", "positions_angstrom": [[3.377, 3.662, 5.822], [4.443, 4.417, 6.806], [7.173, 6.594, 8.952], [2.536, 0.344, 13.853], [7.803, 7.057, 12.113], [1.901, 9.26, 11.225], [4.053, 10.207, 8.271], [3.452, 9.07, 7.268], [10.32, 10.194, 5.636], [0.429, 7.787, 6.919], [9.6, 4.135, 7.134], [3.471, 9.169, 11.642], [4.73, 0.523, 9.482], [0.727, 4.237, 5.178], [4.79, 4.387, 12.618], [4.098, 1.948, 9.594], [0.835, 8.061, 11.098], [1.226, 7.245, 8.267], [0.24, 4.218, 8.252], [3.542, 5.429, 12.781], [5.361, 7.169, 6.75], [0.87, 9.965, 8.091], [9.397, 2.346, 5.145], [8.39, 8.246, 11.15], [0.686, 1.142, 10.067], [4.699, 8.564, 6.364], [8.221, 1.928, 10.736], [9.644, 3.925, 5.547], [10.428, 0.563, 8.766], [4.472, 9.191, 20.41], [9.01, 10.433, 9.231], [4.219, 6.012, 6.683], [7.773, 5.666, 7.778], [6.551, 6.678, 5.758], [1.288, 2.021, 11.317], [1.906, 3.739, 15.602], [9.966, 3.746, 9.594], [0.819, 9.331, 6.59], [4.845, 3.654, 11.193], [2.749, 7.837, 8.105], [1.814, 3.294, 6.025], [8.208, 7.661, 9.635], [1.864, 1.173, 12.605], [3.515, 9.701, 13.182], [6.207, 5.173, 12.792], [3.06, 6.234, 11.45], [6.019, 4.172, 6.413], [0.948, 5.666, 8.364], [7.793, 0.446, 10.146], [6.373, 0.568, 9.407], [9.992, 1.498, 7.512], [9.903, 8.423, 11.735], [1.41, 1.772, 5.614], [3.725, 3.598, 9.922], [2.364, 9.515, 6.14], [7.235, 5.285, 6.268], [3.253, 5.316, 10.178], [2.276, 3.12, 10.714], [0.51, 7.816, 9.569], [9.237, 3.201, 10.937], [7.281, 5.567, 11.672], [4.112, 3.984, 8.331], [5.928, 7.349, 8.278], [10.37, 1.303, 5.931], [6.686, 5.652, 10.179], [10.453, 2.776, 11.929], [1.483, 3.366, 7.623], [7.68, 9.719, 11.263], [4.438, 10.142, 10.83], [8.471, 4.442, 11.67], [1.502, 6.721, 11.75], [8.346, 4.826, 5.152], [8.373, 0.404, 17.367], [3.002, 5.433, 23.043], [10.001, 0.182, 23.04], [3.891, 2.235, 17.077], [6.501, 7.96, 22.853], [2.998, 1.141, 19.367], [1.198, 1.573, 21.136], [3.052, 7.848, 20.797], [4.809, 6.837, 21.253], [2.141, 3.729, 18.869], [8.469, 1.104, 14.568], [10.002, 3.959, 24.429], [8.133, 1.558, 21.102], [8.25, 2.666, 24.8], [6.407, 1.709, 19.039], [1.252, 1.296, 23.323], [4.633, 4.6, 16.49], [4.751, 7.918, 24.809], [3.002, 3.958, 24.426], [10.055, 6.769, 19.297], [4.754, 1.295, 23.323], [8.238, 4.113, 21.054], [1.203, 6.77, 21.208], [4.643, 3.389, 13.852], [3.0, 2.707, 22.84], [4.893, 0.303, 19.344], [4.852, 1.535, 21.187], [1.256, 5.106, 24.86], [3.002, 0.18, 23.037], [8.252, 6.551, 23.34], [1.251, 2.665, 24.794], [4.71, 3.646, 19.832], [5.55, 3.394, 17.884], [8.252, 10.362, 24.857], [10.003, 5.435, 23.048], [6.51, 8.084, 20.639], [10.001, 9.215, 24.436], [8.26, 0.227, 19.455], [1.252, 4.188, 21.002], [4.752, 2.664, 24.795], [9.994, 2.711, 22.842], [2.937, 2.815, 20.587], [4.752, 5.104, 24.859], [10.044, 8.218, 20.741], [9.993, 7.962, 22.854], [8.249, 7.919, 24.815], [9.958, 1.629, 19.265], [6.5, 2.708, 22.84], [4.394, 10.289, 17.402], [8.251, 1.298, 23.326], [6.541, 2.937, 20.736], [4.754, 6.547, 23.337], [6.503, 3.958, 24.428], [8.277, 6.79, 21.248], [1.436, 9.253, 20.652], [8.27, 9.281, 20.969], [0.677, 3.524, 17.398], [3.002, 9.214, 24.432], [6.504, 5.434, 23.045], [1.253, 10.361, 24.854], [10.02, 2.984, 20.765], [4.751, 10.36, 24.855], [1.249, 7.919, 24.807], [8.254, 5.106, 24.861], [8.337, 5.581, 19.608], [1.067, 0.31, 19.362], [6.502, 9.213, 24.435], [1.902, 9.61, 17.806], [1.252, 6.548, 23.337], [6.503, 0.18, 23.04], [3.0, 7.958, 22.852], [7.059, 4.215, 18.788], [6.939, 6.927, 19.095], [6.542, 2.574, 16.286], [6.564, 9.624, 19.208], [8.263, 1.81, 16.167], [9.525, 3.236, 16.307], [0.984, 5.515, 17.492], [3.43, 1.318, 14.814], [3.671, 3.309, 15.533], [6.073, 0.938, 13.222], [1.262, 5.559, 19.428], [9.926, 9.562, 19.154], [2.803, 6.607, 19.213], [-0.046, 5.113, 13.981], [1.303, 1.535, 17.346], [3.927, 7.632, 11.442], [4.79, 7.427, 17.07], [10.038, 8.429, 16.487], [2.719, 0.4, 16.757], [9.978, 4.232, 19.084], [1.747, 10.123, 15.075]]}, "run_times": ["melt and quench of 2 cells with the learned potential PET-MAD, 64 runs (164 atoms): 2,175 to 7,073 s each on 4 vCPUs (AMD EPYC, Intel Xeon).", "r²SCAN relaxation, 127 runs (164 atoms): 113 to 1,420 s each on 16 vCPUs (AMD EPYC, Intel Xeon).", "HSE06 single point, 4 runs (164 atoms): 481 to 994 s each on 16 vCPUs (AMD EPYC, Intel Xeon)."]}